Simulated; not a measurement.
{"formula": "Ni9IrGe2", "space_group": "P4/mmm", "property": "optical response and colour of a metal", "method": {"name": "r²SCAN", "program": "dft", "known_error": "In our tests on 21 metals, its reflectance near 633 nm missed the measured one by 4 percentage points in the median, but by 19 to 28 in copper, TiN and AuAl₂, and in an earlier test by 38 in VN."}, "notes": ["The spectrum is that of independent particles, without local fields or spin–orbit coupling. The free electrons' damping isn't calculated, but taken as 0.1 eV. The transitions between bands are smeared by 0.1 eV, and their lifetimes, which would smooth peaks and dips, are left out.", "A reflectance is a flat surface's at normal incidence, and the colour is that of its mirror reflection in daylight. They and ε are means over polarisations. The film is free-standing and has that mean ε, and the sunlight is AM1.5G. The sphere is far smaller than the wavelength, and a value for a range is a mean over photon energy.", "These are the figures of the magnetic order that is given, and can change much with that order. The plasma energy and colour can be far off if the moments are false.", "The lowest plasmon is taken as the first energy at which ε₁ rises through zero with an ε₂ under 2, or under 5 if that zero is sharp. The strongest peak of energy loss can lie far higher. Over 8 eV ε₁ often grazes zero, so the plasmon can be many eV wide, and another zero could have counted. Its energy hasn't been tested against measurement.", "The remaining notes are on the crystal's structure and ground state.", "The magnetic orders were compared without spin–orbit coupling, which is strong on Ir, and can change which is lowest.", "r²SCAN can give a metal moments that are too large, or that the real one lacks, and can choose the wrong order."], "structure": {"cell": {"a": 3.562, "c": 10.648}, "sites": [["Ni", "1a", 0, 0, 0], ["Ni", "2e", 0, 0.5, 0.5], ["Ni", "2g", 0, 0, 0.3355], ["Ni", "4i", 0, 0.5, 0.1698], ["Ir", "1c", 0.5, 0.5, 0], ["Ge", "2h", 0.5, 0.5, 0.3361]], "relaxed_in": "r²SCAN", "starting_structure": "a calculated one from the Alexandria database"}, "values": {"unscreened_plasma_energy_of_free_electrons_eV": 3.54, "least_unscreened_plasma_energy_over_polarisations_eV": 3.0, "polarisation_of_plasmon_and_onset": "across c", "lowest_plasmon_eV": 17.91, "interband_onset_eV": null, "reflectance_percent": {"450 nm": 60, "550 nm": 66, "633 nm": 68, "650 nm": 69}, "permittivity_at_633_nm": {"ε1": -13, "ε2": 25}, "interband_ε2": {"0.5 eV": 97, "0.75 eV": 62, "1 eV": 61, "1.25 eV": 54, "1.5 eV": 42, "2 eV": 24, "3 eV": 13, "5 eV": 6.7}, "plasmonic_quality_−ε1/ε2_at_633_nm": 0.52, "colour_CIELAB": {"L*": 85, "a*": 0, "b*": 4, "C*": 4}, "sunlight_absorbed_by_an_opaque_piece_percent": 32, "daylight_through_a_10_nm_film_percent": 19, "width_of_hyperbolic_range_eV": 0.0, "absorption_of_a_small_sphere_in_water_um2_per_um3": {"400 to 700 nm": 14, "700 to 1350 nm": 3.0}, "mean_interband_ε2_from_800_to_2500_nm": 60}, "ground_state": {"method": "r²SCAN", "program": "dft", "energy_above_hull_meV_per_atom": 43, "magnetic_order": "ferromagnetic"}, "notes_on_the_results": {"notes": ["The free electrons' plasma energy is 3.54 eV (3.8 across c and 3.0 along c). The plasmon is given for light polarised across c, where the crystal conducts best. That polarisation's ε₁ first rises through zero at 4.91 eV, but with an ε₂ of 6.4 that is too damped to count as a plasmon. The lowest zero that is sharp, or has little loss, is the plasmon at 17.91 eV.", "For light polarised across c, the ε₂ of the transitions between bands is already over 1 at 0.3 eV, the lowest energy that is looked at, so no onset is given. A clear window, in which it stays under 1 just above the plasmon, is looked for only where the plasmon lies under 5 eV.", "The absorption of a small sphere of it in water has no strong, clear peak between 0.5 and 5 eV, but rises to 62 μm² per μm³ by 5 eV. The sphere's plasmon needs ε₁ near −3.5 and a small ε₂.", "From 4.92 eV to 5.95 eV, ε₁ is negative for one polarisation and positive for another, and that is the widest of several such stretches. But to count as hyperbolic it has to be larger in size than ε₂ in both, and no such range is 0.05 eV wide. Within that stretch it comes nearest at 5.55 eV, where ε is 0.73 + 7.0i across c and −0.69 + 6.5i along c."]}, "run_times": {"this_property": ["r²SCAN single point with independent-particle optics (12 atoms, 784 k-points, 196-point k-mesh for the optics, 203 bands, k·p interpolation between the k-points, spin-polarised): 2.9 min on 16 vCPUs (Intel Xeon)."]}}